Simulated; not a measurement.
{"formula": "TlSe", "space_group": "I4/mcm", "property": "relaxed structure and ground state", "method": {"name": "r²SCANh", "program": "dft", "in_general": "The crystal is relaxed with density functional theory in a plane-wave PAW code, using r²SCANh, a hybrid of r²SCAN with a tenth of exact exchange, with spin. DFT starts from a learned potential's guess (PET-MAD or PET-OMat) where that lies near the starting structure, and from the starting structure too where the guess goes far. A few collinear magnetic orders are tried wherever a moment survives, and the relaxation keeps the starting symmetry unless such an order lowers it. All this is at 0 K, for perfectly ordered crystals, without zero-point energy, spin–orbit coupling, a Hubbard U or long-range dispersion forces. Here r²SCAN relaxes each crystal first and searches its magnetic orders. r²SCANh then relaxes it again on a coarser k-mesh, and its energy is corrected to the usual mesh by the change that r²SCAN shows between the two. That leaves an error of about 2 meV per atom in an insulator, and up to 20 in a metal. Where both functionals give a crystal no moments and a gap of over 0.15 eV, and r²SCAN shows that the coarser mesh displaces its structure, that is corrected in the same way.", "caveats": ["Spin–orbit coupling, which is left out, may narrow or close this gap. In our tests on 202 insulators with thallium, pooled over methods from PBE and r²SCAN to hybrids and G₀W₀, it took 0.15 eV off the gap in the median, and up to 1.0."]}, "structure": {"cell": {"a": 8.137, "c": 7.06}, "sites": [["Tl", "4a", 0, 0, 0.25], ["Tl", "4b", 0, 0.5, 0.25], ["Se", "8h", 0.1761, 0.6761, 0]], "relaxed_in": "r²SCANh", "starting_structure": "a measured one from the Crystallography Open Database", "before_relaxation": {"space_group": "I4/mcm", "cell": {"a": 8.02, "c": 6.971}, "sites": [["Tl", "4a", 0, 0, 0.25], ["Tl", "4b", 0, 0.5, 0.25], ["Se", "8h", 0.1784, 0.6784, 0]]}}, "values": {"volume_Å3_per_atom": 29.22, "density_g_per_cm3": 8.05, "formation_energy_eV_per_atom": -0.397, "band_gap_eV": 0.86, "least_direct_gap_eV": 1.42, "magnetic_order": "none"}, "measured": ["Measured at an unlisted temperature: a = 8.020 Å and c = 6.971 Å (Bradtmöller et al., Zeitschrift für anorganische und allgemeine Chemie 620, 1073, 1994; COD 1523293). The relaxed volume is 4.2% larger. In the measured cell, the relaxed fractional coordinates put every atom within 0.03 Å of its measured place."], "notes_on_the_results": {"notes": ["Relaxed TlSe: space group I4/mcm, 8 atoms in the primitive cell, 29.22 Å³ per atom, 8.05 g/cm³", "Neighbours: Tl1 has 8 Se at 3.48 Å and 2 Tl at 3.53 Å. Tl2 has 4 Se at 2.69 Å [TlSe₄ tetrahedron, angles 98 to 116°]. Se has 6 Tl (2 at 2.69 and 4 at 3.48 Å, the nearest two 82° apart).", "Formation energy: −0.397 eV per atom, from hcp Tl (space group P6_3/mmc) and trigonal Se (space group P3_121).", "Magnetism: no moments.", "r²SCAN had relaxed the crystal to 29.38 Å³ per atom.", "Band gap (r²SCANh): 0.86 eV, indirect, from the zone-boundary point k = (1, 0, 0) to a point near k = (0.5, 0.5, 0.26). The least direct gap is 1.42 eV, at a point near k = (0, 0, 0.86). Spin–orbit coupling, which is left out, may narrow or close this gap. In our tests on 202 insulators with thallium, pooled over methods from PBE and r²SCAN to hybrids and G₀W₀, it took 0.15 eV off the gap in the median, and up to 1.0. On this structure r²SCAN's gap is 0.43 eV, and its least direct gap is 0.99 eV. Here k is in the reciprocal axes of the conventional cell."]}, "run_times": {"this_calculation": ["r²SCAN single point, 5 runs (8 atoms): from 3 s (32 k-points) to 32 s (45 k-points, spin-polarised) on 4 vCPUs, summing to 53 s.", "r²SCAN relaxation, 2 runs (8 atoms): 25 s (72 k-points, 5 steps) and 35 s (192 k-points, 4 steps) on 4 vCPUs (AMD EPYC).", "r²SCANh relaxation (8 atoms, 32 k-points, 4 steps): 1.9 min on 16 vCPUs (AMD EPYC).", "r²SCAN single point with band energies, 4 runs (8 atoms, 5×5×5 k-mesh): from 4 s (bands at 10 k-points) to 9 s (bands at 60 k-points) on 4 vCPUs (AMD EPYC), summing to 23 s.", "r²SCANh single point (8 atoms, 4×4×4 k-mesh): 14 s on 16 vCPUs (AMD EPYC).", "r²SCANh single point with band energies (8 atoms, 4×4×4 k-mesh, bands at 4 k-points): 32 s on 16 vCPUs (AMD EPYC).", "Together these used 52 vCPU-minutes."]}}